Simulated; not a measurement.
{"formula": "LuV0.75As0.25O4", "space_group": "I4_1/amd", "property": "random alloy", "of": {"alloy": "LuV1-xAsxO4", "x": 0.25}, "method": {"name": "r²SCAN on a special quasirandom cell of 96 atoms, at 0 K and without the entropy of mixing; the gap is HSE06's without spin–orbit coupling, self-consistent on one k-point, plus what a dense mesh adds in the end members, and with degenerate band edges averaged", "program": "The DFT code, and icet 4.0 for the arrangement"}, "notes": ["In our tests two codes' mixing energies differed by up to 1.3 meV per atom, which here would be 0.04 eV in the interaction parameter.", "The cell holds only 4 As atoms, so it is a rough stand-in for a random alloy, above all for the bowing.", "The distances are means over each shared site's 4 nearest atoms."], "structure": {"origin_choice": 2, "cell": {"a": 7.001, "c": 6.221}, "sites": [["Lu", "4a", 0, 0.75, 0.125], [{"V": 0.75, "As": 0.25}, "4b", 0, 0.25, 0.375], ["O", "16h", 0, 0.0641, 0.199]], "relaxed_in": "r²SCAN", "starting_structure": "one between the relaxed LuVO4 and LuAsO4, both begun in the structure of LuVO4, which is a measured one from the Crystallography Open Database"}, "values": {"band_gap_eV": 4.72, "band_gap_with_spin_orbit_eV": 4.72, "gap_type": "direct", "valence_top_at": "Γ", "conduction_bottom_at": "Γ", "bowing_at_this_x_eV": 0.74, "end_members_gaps_in_this_structure_eV": {"LuVO4": 4.48, "LuAsO4": 5.98}, "mixing_energy_meV_per_atom": -0.4, "interaction_parameter_eV_per_shared_site": -0.012, "formation_energy_eV_per_atom": -3.081, "density_g_per_cm3": 6.45, "volume_Å3_per_atom": 12.7, "volume_above_vegards_law_percent": 0.0, "mean_nearest_neighbour_distances_Å": {"V–O": 1.71, "As–O": 1.69}}, "ground_state": {"method": "r²SCAN", "program": "dft", "energy_above_hull_meV_per_atom": 0}, "notes_on_the_results": {"notes": ["The structure is the supercell's average, in LuVO4's symmetry, and the atoms lie up to 0.03 Å from its sites. A learned potential took the relaxation's first steps, and DFT finished it.", "The formation energy is relative to hcp Lu (ferromagnetic in r²SCAN, unlike the real metal; the moments lower that metal by about 25 meV per Lu atom), black As (not its usual form), bcc V and O₂ molecules."], "on_the_method": {"known_error": "In our tests on 35 oxides of early transition metals to which it gave over 4 eV, HSE06's gap was always wider than the measured one, mostly an edge of absorption, by 1.0 eV on average."}}, "run_times": {"this_property": ["r²SCAN single point, 2 runs (12 atoms): 7 s (4×4×4 k-mesh, spin-polarised) and 7 s (256 k-points) on 4 vCPUs.", "r²SCAN relaxation (12 atoms, 4×4×4 k-mesh, 5 steps): 8 s on 4 vCPUs (AMD EPYC 9R45).", "r²SCAN single point with band energies, 2 runs (12 atoms, 4×4×4 k-mesh): 4 s (bands at 4 k-points) and 6 s (bands at 60 k-points) on 4 vCPUs (AMD EPYC).", "The learned potential PET-MAD, first guess at the structure, which DFT may not use (12 atoms): 12 s on 4 vCPUs (AMD EPYC).", "r²SCAN single point, 5 runs (12 atoms): from 7 s (4×4×4 k-mesh) to 10 s (256 k-points) on 4 vCPUs (AMD EPYC), summing to 43 s.", "r²SCAN relaxation, 3 runs (12 atoms): from 8 s (45 k-points, 2 steps) to 12 s (45 k-points, 7 steps) on 4 vCPUs (AMD EPYC), summing to 32 s.", "r²SCAN relaxation (96 atoms, 2×2×2 k-mesh, 4 steps): 78 s on 16 vCPUs (AMD EPYC).", "r²SCAN single point with band energies, 5 runs (12 atoms): from 5 s (2×2×2 k-mesh, bands at 3 k-points) to 13 s (4×4×4 k-mesh, bands at 60 k-points) on 4 vCPUs (AMD EPYC), summing to 39 s.", "r²SCAN single point with band energies (96 atoms, 1 k-point, bands at 6 k-points): 30 s on 16 vCPUs (AMD EPYC).", "The learned potential PET-MAD, relaxations of the shaken end members, with the choice of their supercell (96 atoms): 61 s on 4 vCPUs (AMD EPYC).", "HSE06 single point with band energies, 4 runs (12 atoms, bands at 3 k-points): from 10 s (32 k-points) to 16 s (2×2×2 k-mesh) on 16 vCPUs (AMD EPYC), summing to 54 s.", "icet and the learned potential PET-MAD, search for a special quasirandom structure, and its relaxation to start DFT from (96 atoms): 44 s on 4 vCPUs (AMD EPYC).", "r²SCAN+SOC single point with band energies, 2 runs (12 atoms, 2×2×2 k-mesh, bands at 3 k-points): 10 s each on 4 vCPUs (AMD EPYC).", "HSE06 single point with unfolded bands (96 atoms, 1 k-point, bands at 3 k-points): 27 min on 16 vCPUs (AMD EPYC).", "Together these used 8.3 vCPU-hours.", "Its runs, timed or not, include those on its pure end members."]}}